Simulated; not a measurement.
{"formula": "MgZr2Ir9", "space_group": "P4/mmm", "property": "electric field gradients and quadrupole couplings", "method": {"name": "r²SCAN", "program": "dft", "known_error": "These runs use the DFT code's usual PAW data, as the ground state did."}, "notes": ["The gradients are for atoms at rest. Vzz is the tensor's principal value of largest size. A coupling is the size of eQVzz/h, for the isotope's tabulated quadrupole moment Q (Stone, IAEA, INDC(NDS)-0833, 2021). A site's number counts its element's sites in the structure's order.", "Spin–orbit coupling is left out, which can move the gradients at and beside Ir. In our tests it moved some heavy elements' by next to nothing, and Bi's in Bi₂Se₃ by over half.", "The gradients are those of the magnetic state, whose order, uneven filling of the orbitals or slight distortion can give a site a gradient or an asymmetry that the structure's symmetry forbids. Where it makes a site's atoms differ, the largest is given. An NQR line leaves out the hyperfine field of that order, which would split it."], "caution": "Some of these results are doubtful; see the notes after them.", "values": {"sites": {"Mg": {"Vzz_1e21_V_per_m2": 0.15, "asymmetry": 0.0, "isotope": "25Mg", "quadrupole_coupling_size_MHz": 0.707, "highest_NQR_line_MHz": 0.212}, "Zr": {"Vzz_1e21_V_per_m2": -0.52, "asymmetry": 0.0, "isotope": "91Zr", "quadrupole_coupling_size_MHz": 2.2, "highest_NQR_line_MHz": 0.66}, "Ir1": {"Vzz_1e21_V_per_m2": 1.26, "asymmetry": 0.0, "Vzz_axis": "along c", "isotope": "191Ir", "quadrupole_coupling_size_MHz": 24.8, "highest_NQR_line_MHz": 12.4}, "Ir2": {"Vzz_1e21_V_per_m2": -6.38, "asymmetry": 0.55, "Vzz_axis": "at right angles to c", "isotope": "191Ir", "quadrupole_coupling_size_MHz": 126, "highest_NQR_line_MHz": 66.1}, "Ir3": {"Vzz_1e21_V_per_m2": -8.65, "asymmetry": 0.0, "Vzz_axis": "along c", "isotope": "191Ir", "quadrupole_coupling_size_MHz": 171, "highest_NQR_line_MHz": 85.4}, "Ir4": {"Vzz_1e21_V_per_m2": -7.5, "asymmetry": 0.87, "Vzz_axis": "at right angles to c", "isotope": "191Ir", "quadrupole_coupling_size_MHz": 148, "highest_NQR_line_MHz": 82.7}}}, "structure": {"cell": {"a": 3.945, "c": 11.689}, "sites": [["Mg", "1a", 0, 0, 0], ["Zr", "2g", 0, 0, 0.3292], ["Ir", "1c", 0.5, 0.5, 0], ["Ir", "2e", 0, 0.5, 0.5], ["Ir", "2h", 0.5, 0.5, 0.3324], ["Ir", "4i", 0, 0.5, 0.1612]], "relaxed_in": "r²SCAN", "starting_structure": "a calculated one from the Alexandria database"}, "ground_state": {"method": "r²SCAN", "program": "dft", "energy_above_hull_meV_per_atom": 56, "magnetic_order": "antiferromagnetic"}, "notes_on_the_results": {"notes": ["At Ir1, a coarser mesh of k-points changes the gradient by 5%.", "At Ir2, a coarser mesh of k-points changes the gradient by 5%.", "By Löwdin's projections in the DFT code, Ir2's d orbitals hold 7.94 electrons, and dxy + dx²−y² − (dxz + dyz)/2 − dz² is +0.10, with z along the axis of Vzz; Ir3's d orbitals hold 7.94 electrons, and dxy + dx²−y² − (dxz + dyz)/2 − dz² is +0.09, with z along the axis of Vzz; Ir4's d orbitals hold 8.03 electrons, and dxy + dx²−y² − (dxz + dyz)/2 − dz² is +0.15, with z along the axis of Vzz. These counts move charge from anions to cations, so they compare only between sites with like neighbours, and to about 0.03 electron. A positive imbalance makes Vzz more positive, but uneven p orbitals, which aren't counted, often outweigh it.", "The gradient at Ir1, Ir2, Ir3 and Ir4 is less sure than the known error says.", "At Mg and Zr, a coarser mesh of k-points may change the gradient by up to a quarter, or by 0.04 × 10²¹ V/m² where it is small.", "Where the asymmetry is near 1, Vzz's sign and axis say little.", "The remaining notes are on the crystal's structure and ground state.", "DFT often gives a metal weak moments that the real one lacks, so this one's may not be real.", "The moments vanish in a run with spin–orbit coupling, so the magnetic order that is given may exist only without it."]}, "run_times": {"this_property": ["r²SCAN single point with electric field gradients (24 atoms, 512 k-points, spin-polarised): 4.4 min on 16 vCPUs (Intel Xeon).", "r²SCAN single point with electric field gradients on a coarser k-mesh as a check (24 atoms, 324 k-points, spin-polarised): 3.3 min on 16 vCPUs (Intel Xeon).", "r²SCAN single point (24 atoms, 324 k-points, spin-polarised): 46 s on 16 vCPUs (AMD EPYC).", "Together these used 2.3 vCPU-hours."]}}